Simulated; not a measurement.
{"formula": "CaScSn", "space_group": "P4/nmm", "property": "Mössbauer parameters", "of": {"nucleus": "119Sn"}, "method": {"name": "r²SCAN", "program": "dft", "known_error": "In our tests its isomer shifts missed 27 measured ones by 0.12 mm/s on average, and its splittings were typically a quarter off, and too large for tin(II)."}, "notes": ["The parameters are for atoms at rest. Velocities are for the γ ray of 23.87 keV. The splitting has the sign of eQVzz, for the excited level's tabulated quadrupole moment Q of −132 mb (Stone, IAEA, INDC(NDS)-0833, 2021).", "The hyperfine field rests on the calculated magnetic order, leaves out its orbital and dipolar parts, and isn't given as a value. At Sb in Pd₂MnSb it was 15% too large (Phys. Rev. C 13, OSTI 7362589).", "The isomer shift is against CaSnO₃ or SnO₂, from the density at the nucleus by a straight line that is fitted to the measured shifts of 27 sites. How well it ranks similar crystals hasn't been tested.", "Spin–orbit coupling is left out, which can move the gradients at and beside Sn. In our tests it moved some heavy elements' by next to nothing, and Bi's in Bi₂Se₃ by over half.", "The gradients are those of the magnetic state, whose order, uneven filling of the orbitals or slight distortion can give a site a gradient or an asymmetry that the structure's symmetry forbids.", "The remaining notes are on the crystal's structure and ground state.", "r²SCAN can give a metal moments that are too large, or that the real one lacks, and can choose the wrong order."], "structure": {"origin_choice": 2, "cell": {"a": 4.634, "c": 8.002}, "sites": [["Ca", "2c", 0.25, 0.25, 0.3487], ["Sc", "2a", 0.75, 0.25, 0], ["Sn", "2c", 0.25, 0.25, 0.7594]], "relaxed_in": "r²SCAN", "starting_structure": "a calculated one from the Alexandria database"}, "values": {"sites": {"Sn": {"isomer_shift_mm_per_s": 1.75, "quadrupole_splitting_mm_per_s": -0.17, "Vzz_1e21_V_per_m2": 2.06, "asymmetry": 0, "Vzz_axis": "along c (towards a neighbouring Ca)", "contact_hyperfine_field_T": null}}}, "ground_state": {"method": "r²SCAN", "program": "dft", "energy_above_hull_meV_per_atom": 12, "magnetic_order": "ferromagnetic"}, "notes_on_the_results": {"notes": ["At Sn the calculation gives a contact hyperfine field of −6.3 T, counted as positive along the crystal's net spin moment.", "By Löwdin's projections, Sn's valence shell holds 1.45 s and 3.71 p electrons, of which the p orbital along the axis of Vzz holds 1.24 electrons, and the two across it 1.24 each on average. These counts move charge from anions to cations, so they compare only between sites with like neighbours, and to about 0.03 electron. In our tests an imbalance of under 0.2 electron followed the gradient poorly. In a few test crystals an s electron was worth about +3.6 mm/s of shift, and a p electron −0.4."]}, "run_times": {"this_property": ["r²SCAN single point with electric field gradients, 2 runs (6 atoms, spin-polarised): 26 s (1,152 k-points) and 45 s (2,250 k-points) on 16 vCPUs (AMD EPYC).", "r²SCAN single point (6 atoms, 512 k-points, spin-polarised): 51 s on 4 vCPUs (AMD EPYC).", "Together these used 22 vCPU-minutes."]}}